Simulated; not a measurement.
{"formula": "C24H30Fe4O14", "space_group": "P-1", "property": "refractive index and optical absorption", "method": {"name": "r²SCAN+rVV10 by independent particles, moved to HSE06's gap, without excitons, local fields, phonons or spin–orbit coupling", "program": "dft", "known_error": "We have no test on magnets, and in our tests on 54 other crystals with direct gaps over 1.2 eV, it missed the refractive index measured below the gap by 3% on average."}, "notes": ["The onsets share the error of HSE06's gap. In our tests on 44 magnetic insulators of 3d metals, HSE06 missed the measured gap, mostly an edge of absorption, by 0.7 eV on average, and was usually too wide.", "Coordinates of k are in the reciprocal axes of the conventional cell.", "The remaining notes are on the crystal's structure and ground state.", "Without a U, the gap in r²SCAN+rVV10 of a compound with moments on an open d shell can be several times too narrow.", "r²SCAN+rVV10 can choose the wrong magnetic order, or give one to a crystal that really has none."], "caution": "Some of these results are doubtful; see the notes after them.", "structure": {"cell": {"a": 4.968, "b": 11.872, "c": 12.373, "alpha": 61.89, "beta": 86.18, "gamma": 91.61}, "sites": [["Fe", "2i", 0.0217, 0.1393, 0.3913], ["Fe", "2i", 0.4324, 0.9876, 0.6252], ["H", "2i", 0.1035, 0.8037, 0.1882], ["H", "2i", 0.0983, 0.8034, 0.9859], ["H", "2i", 0.1215, 0.4212, 0.543], ["H", "2i", 0.1309, 0.4808, 0.9471], ["H", "2i", 0.2164, 0.1582, 0.9699], ["H", "2i", 0.2296, 0.0315, 0.8492], ["H", "2i", 0.2863, 0.491, 0.3282], ["H", "2i", 0.3062, 0.6575, 0.3973], ["H", "2i", 0.2896, 0.4183, 0.1659], ["H", "2i", 0.3386, 0.9208, 0.0768], ["H", "2i", 0.3222, 0.4339, 0.8527], ["H", "2i", 0.3299, 0.2753, 0.0755], ["H", "2i", 0.3441, 0.656, -0.006], ["H", "2i", 0.3834, 0.5498, 0.6291], ["H", "2i", 0.4211, 0.315, 0.7114], ["C", "2i", -0.0028, 0.8758, 1.0013], ["C", "2i", 0.0151, 0.0026, 0.8798], ["C", "2i", 0.1045, 0.0244, 0.215], ["C", "2i", 0.122, 0.8938, 0.1018], ["C", "2i", 0.2546, 0.2611, 0.5283], ["C", "2i", 0.3158, 0.3889, 0.5245], ["C", "2i", 0.337, 0.4662, 0.9217], ["C", "2i", 0.392, 0.7019, 0.7627], ["C", "2i", 0.4306, 0.4859, 0.3931], ["C", "2i", 0.4569, 0.3645, 0.0341], ["C", "2i", 0.4924, 0.6179, 0.3819], ["C", "2i", 0.4922, 0.4079, 0.1322], ["O", "2i", 0.0566, 0.9309, 0.7307], ["O", "2i", 0.0704, 0.2567, 0.4644], ["O", "2i", 0.1469, 0.6991, 0.7459], ["O", "2i", 0.2463, 0.9896, 0.487], ["O", "2i", 0.3473, 0.0106, 0.2327], ["O", "2i", 0.3933, 0.1696, 0.5916], ["O", "2i", 0.4459, 0.1993, 0.3019]], "relaxed_in": "r²SCAN+rVV10", "starting_structure": "a measured one from the Crystallography Open Database"}, "values": {"refractive_index_at_long_wavelengths": 1.83, "electronic_permittivity": 3.38, "refractive_index_at_589_nm": 1.57, "refractive_index_at_589_nm_by_polarisation": {"at 43° from a": 1.18, "at 37° from c": 1.75, "at 56° from b": 1.77}, "birefringence_at_long_wavelengths": 0.359, "birefringence_at_589_nm": 0.596, "abbe_number": null, "onset_of_direct_absorption_at_1_per_μm_eV": 1.62, "onset_above_band_gap_eV": 0.0, "onset_of_direct_absorption_at_10_per_μm_eV": 1.63, "direct_absorption_at_589_nm_per_μm": 5.4, "efficiency_of_an_ideal_solar_cell_0.5_μm_thick_by_direct_absorption_percent": 22.9}, "ground_state": {"method": "r²SCAN+rVV10", "program": "dft", "energy_above_hull_meV_per_atom": 104, "magnetic_order": "antiferromagnetic"}, "notes_on_the_results": {"notes": ["Every transition is moved up by 0.81 eV, which makes the least direct gap 1.62 eV, as in HSE06. That is also its band gap.", "The transition across r²SCAN+rVV10's least direct gap, at the zone-boundary point k = (0.5, −0.5, 0), is weak: its Kane energy 2|p|²/m is 0.15 eV, as a mean over polarisations. No transition at that point up to 3.0 eV higher has a mean Kane energy of 1 eV. But absorption is strong just above that gap, so the transition across the least direct gap doesn't describe the edge.", "Some polarisation reaches 1 per μm at 1.62 eV, but from 2.44 to 2.86 eV none does, and only at 2.91 eV do they all. The first polarisation lies at 26° from a and the last at 44° from a, 21° apart. In between, the strongest absorption falls back to 0.00 per μm, at 2.56 eV.", "Up to 9 eV, the mean ε₂, smoothed by 0.1 eV, has peaks of 2.5 at 1.7 eV, 0.83 at 3.4 eV and 1.8 at 8.0 eV.", "Light of 589 nm lies above the direct gap, so the index there is the real part of a complex one, which we haven't tested and which can change fast with the wavelength. The mean index doesn't rise from 656 nm to 486, where it is 1.89 and 1.66, so it has no Abbe number.", "The mean indices, the absorption, its onsets and the efficiency are from n and k averaged over the three principal polarisations, whose permittivities are the eigenvalues of the complex tensor. The electronic permittivity is the mean of those eigenvalues in the static limit, and so needn't be the mean index squared. At 589 nm the three polarisations have indices of 1.21, 1.74 and 1.76, and coefficients 4πk/λ of 15, 1.1 and 0.16 per μm. The principal polarisations aren't all linear here, so their indices differ from those of linear ones, which give the birefringence. The onsets that are given for single polarisations are for linear ones, which needn't be these. Where the polarisations differ much, a real film or powder can be far from their mean, depending on its grains' size and orientation.", "Sunlight (AM1.5G) offers 24.8 mA/cm² above the band gap of 1.62 eV, of which a film 500 nm thick on a mirror, with no reflection at its front, absorbs 18.9. With only the radiative loss of a perfect absorber with that gap, a film's efficiency would be 22.9%. That is as uncertain as the absorption near the edge.", "At photon energies where a polarisation has a negative ε₁ and an ε₂ under 0.05, it reflects light and hardly absorbs it, so its k counts as zero in the absorption, the onsets and the efficiency.", "The shift exceeds the gap that it corrects, so the strength of the absorption near the edge is uncertain. Where that absorption is strong, the index is uncertain too, even at long wavelengths. In a magnet one shift for all transitions is crude, and those within an ion's own shell, which colour many such crystals, are missing."]}, "run_times": {"this_property": ["HSE06 single point with band energies (72 atoms, 16 k-points, bands at 4 k-points, spin-polarised): 2.1 min on 32 vCPUs (AMD EPYC).", "r²SCAN+rVV10 single point with independent-particle optics (72 atoms, 72 k-points, 320 bands, k·p interpolation between the k-points, spin-polarised): 6.4 min on 16 vCPUs (AMD EPYC).", "r²SCAN+rVV10 single point with independent-particle optics (72 atoms, 72 k-points, 1 k-point for the optics, 105 empty bands, spin-polarised): 5.8 min on 16 vCPUs (AMD EPYC).", "Together these used 4.4 vCPU-hours."]}}